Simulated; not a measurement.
{"formula": "Ba3As2", "space_group": "R-3c", "property": "spin–orbit splittings at the band edges", "method": {"name": "r²SCAN with spin–orbit coupling", "program": "dft", "known_error": "In our tests on 11 semiconductors with no atom heavier than tellurium, r²SCAN's split-off energies were typically 5% under the measured ones (in Carrier and Wei, arXiv:cond-mat/0403409), while its gaps are usually too narrow, and its spin splittings have had only one test against measurement (Sakano et al., arXiv:1205.3005)."}, "notes": ["The bands, and so the gap, were made self-consistent with spin–orbit coupling, with no atom moved.", "The crystal has an inversion, which with time reversal keeps every level twofold, so no band's spins are split.", "Coordinates of k are in the reciprocal axes of the conventional cell."], "caution": "The crystal's structure or ground state is in some doubt; see the notes after the results.", "values": {"r²SCAN_gap_without_the_coupling_eV": 1.07, "r²SCAN_gap_with_the_coupling_eV": 1.06, "valence_top_at": "zone-boundary point k = (0, 0.5, 1)", "conduction_bottom_at": "Γ", "valence_spin_splitting_meV": 0, "valence_spin_splitting_coefficient_α_eV_Å": 0, "conduction_spin_splitting_meV": 0, "conduction_spin_splitting_coefficient_α_eV_Å": 0}, "structure": {"cell": {"a": 8.324, "c": 21.685}, "sites": [["Ba", "18e", 0.2932, 0, 0.25], ["As", "12c", 0, 0, 0.1445]], "relaxed_in": "r²SCAN+rVV10", "starting_structure": "a calculated one from the Alexandria database"}, "ground_state": {"method": "r²SCAN+rVV10", "program": "dft", "energy_above_hull_meV_per_atom": 76, "magnetic_order": "none"}, "notes_on_the_results": {"notes": ["Without the coupling, neither edge is a threefold level that lies clear of the other bands, so no split-off energy is given.", "The remaining notes are on the crystal's structure and ground state.", "The crystal lies 76 meV per atom above another structure of this formula, one built by analogy with a form of Ba₃P₂, in space group I-42d.", "At its size, the gap in r²SCAN+rVV10 is typically 20 to 40% too narrow, by our tests, and can be under half the real one."]}, "run_times": {"this_property": ["r²SCAN single point, 2 runs (10 atoms): 7 s (3×3×3 k-mesh) and 13 s (108 k-points) on 4 vCPUs (AMD EPYC).", "r²SCAN single point with band energies, 2 runs (10 atoms, 3×3×3 k-mesh): 17 s (bands at 27 k-points) and 28 s (bands at 35 k-points) on 4 vCPUs (AMD EPYC).", "r²SCAN+SOC single point with band energies (10 atoms, 3×3×3 k-mesh, with a search for the band edges over many further k-points): 12 s on 16 vCPUs (AMD EPYC).", "Together these used 7.5 vCPU-minutes."]}}